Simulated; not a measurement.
{"formula": "Li4PtTiO6", "space_group": "C2", "property": "orbital make-up of the electronic states", "method": {"name": "r²SCAN, with Löwdin's projections of the states", "program": "our DFT code", "known_error": "In our tests on 61 crystals, our DFT code and VASP agreed within 0.05 eV on a centre and 1 point on a share nine times in ten, but another choice of orbitals often changes a share by 10 to 60% of itself, and typically moves a centre by 0.1 eV, or by 0.3 for an early metal's d and 0.7 for a metal's p."}, "notes": ["Our DFT code projects the states on free atoms' orbitals, made orthogonal by Löwdin's method, and our own script averages over energy, so counts and shares are approximate.", "A shell's centre is the mean energy of the middle 80% of its filled states, over all its element's atoms, and its marks are the means around their 10% and 90% points. Its count includes its share of the bonds, so a formally empty shell has one too.", "What a shell has below the lowest energy that is counted, as in the 2s bands of N, O and F, is left out, so its count can be short.", "Energies are from the valence-band top, and states are counted down to −12 eV. A shell may have gaps between its marks, so its centre is a mean and needn't be a level. Weight in a distant band can pull a mark far out, and the centre too.", "The shares of the highest filled and the lowest empty state are means over any states that are degenerate with them. Those within 0.3 eV can differ, since a flatter band nearby can outweigh that state.", "The rest of the states lies in shells that aren't named, such as most elements' outer s, or in no orbital, as between the atoms. Most metals' empty p shells aren't projected on, so their neighbours' counts and shares take in part of that weight.", "These states are calculated without spin–orbit coupling, which would split Pt 5d.", "The remaining notes are on the crystal's structure and ground state.", "In our tests on compounds of Rh, Ir, Pd, Pt or Au with oxygen or a halogen, the gap in r²SCAN was typically 30 to 50% narrower than HSE06's, which may itself be too wide."], "values": {"filled_shells": {"Pt 5d": {"electrons_per_atom": 7.7, "centre_eV": -3.76, "lower_mark_eV": -6.1, "upper_mark_eV": -0.3}, "Ti 3d": {"electrons_per_atom": 2.0, "centre_eV": -3.98, "lower_mark_eV": -5.9, "upper_mark_eV": -1.9}, "O 2p": {"electrons_per_atom": 5.1, "centre_eV": -3.14, "lower_mark_eV": -5.7, "upper_mark_eV": -0.9}}, "shares_within_0.3_eV_of_the_valence_band_top_percent": {"O 2p": 59, "Pt 5d": 38, "Ti 3d": 1, "the rest": 2}, "shares_within_0.3_eV_of_the_conduction_band_bottom_percent": {"Ti 3d": 44, "O 2p": 26, "Pt 5d": 24, "the rest": 5}, "shares_of_the_highest_filled_state_percent": {"O 2p": 61, "Pt 5d": 36, "Ti 3d": 1, "the rest": 1}, "shares_of_the_lowest_empty_state_percent": {"Ti 3d": 36, "Pt 5d": 30, "O 2p": 26, "the rest": 8}}, "structure": {"cell": {"a": 5.071, "b": 8.776, "c": 5.113, "beta": 109.34}, "sites": [["Li", "2a", 0, 0, 0], ["Li", "2a", 0, 0.319, 0], ["Li", "2a", 0, 0.6524, 0], ["Li", "2b", 0, 0.1582, 0.5], ["Pt", "2b", 0, 0.4911, 0.5], ["Ti", "2b", 0, 0.825, 0.5], ["O", "4c", 0.2307, 0.662, 0.7358], ["O", "4c", 0.2421, 0.8295, 0.2679], ["O", "4c", 0.2455, 0.9815, 0.7336]], "relaxed_in": "r²SCAN", "starting_structure": "a calculated one from the Open Quantum Materials Database"}, "ground_state": {"method": "r²SCAN", "program": "our DFT code", "energy_above_hull_meV_per_atom": 15, "magnetic_order": "none"}, "run_times": {"this_property": ["Our DFT code, r²SCAN single point with density of states (12 atoms, 180 k-points, 2,028-point k-mesh for the density of states): 58 s on 16 vCPUs (Intel Xeon)."]}}